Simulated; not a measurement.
{"material": "amorphous Nb₇₁Bi₂₉ oxide", "nominal_atomic_percent": {"Bi": 9.03, "Nb": 22.12, "O": 68.85}, "how_its_cells_were_made": "The learned potential PET-MAD-S 1.6 cooled 6 melts of about 100 atoms (starting temperature 3800 to 4200 K) at 85 to 93 K/ps, with its pressure corrected to DFT's, to 45% of their starting temperature, and then to 300 K in a few ps. VASP, in r²SCAN+rVV10 without spin, then relaxed each glass's atoms and volume at 0 K. Springs kept the hot anions from pairing. So fast a quench leaves more disorder than a real glass has, and the composition may really crystallise or unmix.", "cell": "Number 4 of 6. One cell's values scatter about the glass's.", "atoms_in_the_cell": {"Bi": 9, "Nb": 21, "O": 66}, "structure": {"method": "A learned potential's quench, last relaxed in r²SCAN+rVV10 by our DFT code.", "cubic_cell_side_angstrom": 11.521, "positions_angstrom": {"Bi": [[1.39, 11.51, 8.8], [7.56, 6.09, 6.08], [4.75, 8.31, 0.42], [9.42, 9.66, 6.53], [5.86, 1.1, 11.42], [0.3, 4.16, 3.07], [9.81, 8.73, 2.22], [6.18, 2.71, 6.72], [1.56, 5.9, 9.45]], "Nb": [[5.28, 8.07, 8.05], [2.93, 11.25, 1.52], [9.86, 1.68, 10.1], [3.92, 10.88, 6.09], [0.03, 11.45, 4.13], [10.86, 2.13, 6.48], [6.61, 11.27, 8.04], [1.84, 7.45, 1.7], [9.2, 10.01, 10.15], [11.41, 5.79, 6.44], [3.37, 2.29, 4.07], [9.28, 4.54, 8.74], [3.82, 7.41, 4.31], [1.09, 8.76, 5.23], [6.72, 9.36, 4.53], [7.85, 7.06, 11.14], [1.74, 2.39, 11.29], [8.51, 1.15, 4.57], [8.94, 0.56, 1.41], [3.76, 3.15, 9.26], [3.7, 5.14, 6.87]], "O": [[6.8, 1.53, 4.87], [3.94, 7.14, 2.51], [3.56, 3.28, 7.19], [1.9, 0.41, 0.14], [3.15, 9.01, 5.35], [8.1, 10.0, 8.31], [10.1, 0.28, 5.78], [1.12, 10.63, 5.57], [5.17, 0.59, 6.94], [7.6, 1.24, 7.78], [2.86, 9.42, 1.76], [5.49, 5.08, 6.56], [5.92, 11.3, 9.71], [7.62, 8.86, 10.71], [2.75, 1.52, 9.19], [3.3, 5.82, 5.05], [3.91, 7.17, 7.29], [10.22, 11.42, 9.22], [3.0, 10.49, 7.62], [5.6, 9.67, 7.04], [6.82, 7.08, 7.83], [2.84, 7.33, 0.08], [4.82, 8.37, 9.78], [4.79, 3.16, 4.58], [0.43, 7.83, 6.67], [8.71, 1.89, 2.82], [1.7, 5.6, 7.3], [8.53, 5.96, 9.77], [11.5, 3.86, 6.17], [0.26, 8.32, 1.36], [9.56, 10.23, 0.64], [3.65, 1.27, 2.49], [3.68, 2.69, 11.23], [0.11, 1.75, 4.45], [9.14, 2.62, 5.52], [10.05, 2.58, 8.18], [3.71, 5.12, 8.94], [10.15, 1.72, 0.54], [10.31, 8.73, 9.82], [9.61, 6.11, 6.92], [5.51, 2.75, 9.1], [7.11, 0.3, 1.46], [9.0, 7.04, 1.04], [8.1, 8.25, 5.56], [5.15, 10.41, 4.52], [7.33, 9.21, 2.88], [0.26, 1.76, 10.13], [2.09, 3.63, 3.93], [11.01, 9.29, 4.35], [7.91, 4.29, 7.48], [8.96, 3.39, 10.23], [7.89, 10.75, 5.4], [5.63, 7.68, 4.79], [11.08, 5.17, 8.69], [9.83, 11.24, 3.09], [6.18, 6.61, 0.19], [11.44, 5.99, 4.65], [0.74, 1.2, 7.25], [8.38, 0.58, 10.8], [1.25, 5.72, 1.93], [1.11, 2.99, 1.33], [1.79, 7.79, 3.73], [1.74, 3.93, 10.1], [1.3, 11.32, 2.83], [4.54, 11.09, 0.53], [3.1, 0.86, 5.31]]}}, "density": {"method": "The volume that VASP's r²SCAN+rVV10 gave after the learned potential's quench.", "known_error": "It was 4% from the measured density (root mean square) in 45 oxide glasses and dense films.", "g_per_cm3": 5.31}, "thermal_conductivity": {"method": "Calculated by the harmonic theory of Allen and Feldman, in r²SCAN+rVV10 without spin, by our plane-wave PAW DFT code. That relaxed the cell's atoms again at its volume, to 0.003 eV/Å, and found its force constants by perturbation theory, at 500 eV and Γ. They were interpolated to 4×4×4 wavevectors, with the long-ranged forces of the Born charges. A mode's diffusivity sums its couplings to the others by the heat flux, and we gave that sum's delta function a Gaussian's standard deviation of 1 meV, which is four spacings of the lower half of the modes. The modes have Bose–Einstein statistics, and the structure is frozen at every temperature. Anharmonicity, the long free paths of sound waves, any electrons' heat and a film's interfaces are left out.", "known_error": "It usually reads low, and it failed its check on films. For about 55 bulk oxide glasses at room temperature, it gave a median 0.8 of the measured value, and 0.65 to 1.1 for eight in ten. About a quarter of those were measured as diffusivities, which we multiplied by our own heat capacities. For 19 oxide and nitride films the median was 0.8 too, but that range was 0.5 to 1.6, and it predicted the changes between one laboratory's films no better than assuming none. In–Zn and In–Ga–Zn oxides read 0.45 to 0.75, and no oxide of Hf or Zr could be checked. Other temperatures are nearly unchecked, and the cold values can be much lower still, as Si₃N₄'s was at 100 K.", "at_300_k_w_per_m_k": 0.587, "along_x_y_and_z_at_300_k_w_per_m_k": [0.582, 0.579, 0.599], "by_temperature_w_per_m_k": {"100 K": 0.316, "150 K": 0.42, "200 K": 0.493, "250 K": 0.547, "300 K": 0.587, "400 K": 0.639, "500 K": 0.669, "600 K": 0.687}}, "dielectric_response": {"method": "Perturbation theory in r²SCAN+rVV10 by our DFT code, on a shifted 2×2×2 mesh, with the ions' part from the harmonic modes at Γ. One soft mode can dominate that part in a cell.", "known_error": "These weren't themselves checked against measurements. In 356 oxide cells both constants were a median 2% above those of a method in VASP, whose static constant erred by about 25% against measured oxides. That one was 1.6 to 1.8 times too high for five of nine films with much La or Zr, and only 0.4 to 0.6 of the four highest measured constants, those of Nb₂O₅, SrTa₂O₆, LaLuO₃ and a bismuth borate.", "electronic_dielectric_constant": 4.34, "static_dielectric_constant": 24.1, "mean_born_charges_e": {"Bi": 4.54, "Nb": 5.66, "O": -2.42}}, "run_times": ["r²SCAN+rVV10 relaxation, perturbation theory with a field and Allen–Feldman sums in our DFT code (96 atoms): 688 s on 16 vCPUs (AMD EPYC)."]}